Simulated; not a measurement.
{"formula": "Nb6FePt", "space_group": "Pm-3", "property": "Bader charges", "method": {"name": "r²SCAN, with Bader's analysis of the density", "program": "our DFT code", "known_error": "In our tests on over 100 crystals, our DFT code's and VASP's mean charges of an element differed by 0.01 e in the median, and by about 0.3 e at most, in perchlorates, where our DFT code's match a calculation with all the electrons."}, "notes": ["A Bader charge is not an oxidation state: in a salt it's usually smaller, and in an alloy it also counts how the atoms share the space.", "Our own script averages the atoms' charges, and gives any maximum of the density on a bond between two like atoms of a non-metal or metalloid to those atoms.", "Electrons between the atoms, as in an electride, count as an atom's unless the density has a maximum there.", "The values leave out spin–orbit coupling.", "The remaining notes are on the crystal's structure and ground state.", "r²SCAN puts the magnetic metals Cr, Fe and Co too low in energy beside many of their compounds, so one that has been made can seem unstable, most of all where that element is among its competing phases.", "r²SCAN can give a metal moments that are too large, or that the real one lacks, and can choose the wrong order."], "structure": {"cell": {"a": 5.143}, "sites": [["Nb", "6f", 0.2471, 0, 0.5], ["Fe", "1a", 0, 0, 0], ["Pt", "1b", 0.5, 0.5, 0.5]], "relaxed_in": "r²SCAN", "starting_structure": "a calculated one, made by putting other elements into a structure from the Materials Project or the Crystallography Open Database and relaxing it with the learned potential PET-OMat"}, "values": {"mean_charges_e": {"Nb": 0.5, "Fe": -0.88, "Pt": -2.14}, "mean_basin_volumes_Å3": {"Nb": 16.0, "Fe": 16.6, "Pt": 23.2}}, "ground_state": {"method": "r²SCAN", "program": "our DFT code", "energy_above_hull_meV_per_atom": 21, "magnetic_order": "antiferromagnetic"}, "run_times": {"this_property": ["Our DFT code, r²SCAN single point with Bader charges (16 atoms, 7×7×7 k-mesh, spin-polarised): 27 s on 16 vCPUs (AMD EPYC)."]}}